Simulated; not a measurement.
{"formula": "AuSn2SeS3", "space_group": "R-3m", "property": "Bader charges", "method": {"name": "r²SCAN+rVV10, with Bader's analysis of the density", "program": "our DFT code", "known_error": "In our tests on over 100 crystals, our DFT code's and VASP's mean charges of an element differed by 0.01 e in the median, and by about 0.3 e at most, in perchlorates, where our DFT code's match a calculation with all the electrons."}, "notes": ["Sites are numbered by element in the order of the structure's list, and are given only where an element's atoms differ by 0.05 e or more.", "A Bader charge is not an oxidation state: in a salt it's usually smaller, and in an alloy it also counts how the atoms share the space.", "Our own script averages the atoms' charges, and gives any maximum of the density on a bond between two like atoms of a non-metal or metalloid to those atoms.", "The values leave out spin–orbit coupling."], "caution": "The crystal's structure or ground state is in some doubt; see the notes after the results.", "structure": {"cell": {"a": 7.669, "c": 20.744}, "sites": [["Au", "6c", 0, 0, 0.4275], ["Sn", "3a", 0, 0, 0], ["Sn", "9d", 0.5, 0, 0.5], ["Se", "6c", 0, 0, 0.2448], ["S", "18h", 0.1551, 0.8449, 0.0966]], "relaxed_in": "r²SCAN+rVV10", "starting_structure": "a calculated one from the Alexandria database"}, "values": {"mean_charges_e": {"Au": 0.21, "Sn": 1.44, "Se": -0.71, "S": -0.79}, "charges_of_unlike_sites_e": {"Sn1": 1.12, "Sn2": 1.55}, "mean_basin_volumes_Å3": {"Au": 25.6, "Sn": 17.9, "Se": 35.7, "S": 25.9}}, "ground_state": {"method": "r²SCAN+rVV10", "program": "our DFT code", "energy_above_hull_meV_per_atom": 98, "magnetic_order": "none"}, "notes_on_the_results": {"notes": ["The remaining notes are on the crystal's structure and ground state.", "In r²SCAN+rVV10, a gap as narrow as this crystal's is often half the real one, or less."]}, "run_times": {"this_property": ["Our DFT code, r²SCAN+rVV10 single point with Bader charges (14 atoms, 320 k-points): 14 s on 16 vCPUs (AMD EPYC)."]}}